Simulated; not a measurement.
{"formula": "La5PdAg2", "space_group": "Pbam", "property": "relaxed structure and formation energy", "method": {"name": "r²SCAN", "program": "dft", "known_error": "On alloys and other crystals with few anions or none in our tests, it missed measured formation enthalpies by 0.05 eV per atom and volumes by 1.5% on average. Its competing phases and elements may have used any of our builds. Put on one zero, their energies agreed within 0.13 meV per atom in nine of ten, but about one magnetic run in fifty ended in another state."}, "notes": ["The hull is built from a list of measured and predicted phases of these elements, in the same method. Most of those were relaxed by a learned potential and then loosely by DFT, which in a few left the potential's cell as it was.", "In our tests the cohesive energies of 22 transition metals missed by 0.4 eV per atom on average, and a compound carries its elements' errors in proportion.", "The states at the Fermi level are averaged over about 0.1 eV.", "A label such as La1 counts that element's sites, in the structure's order.", "The formation energy is relative to double hcp La, fcc Pd (ferromagnetic in r²SCAN, unlike the real metal; the moments lower that metal by about 10 meV per Pd atom) and fcc Ag.", "Our list of phases has no other structure of this formula, so none was compared."], "values": {"formation_energy_eV_per_atom": -0.308, "energy_above_hull_meV_per_atom": 49, "cohesive_energy_eV_per_atom": 4.0, "band_gap_eV": 0.0, "states_at_fermi_level_per_eV_per_atom": 1.1, "unenhanced_sommerfeld_coefficient_mJ_per_K2_per_mol_of_atoms": 2.58, "density_g_per_cm3": 7.09, "volume_Å3_per_atom": 29.76, "magnetic_order": "none", "dimensions_of_bonding": 3, "is_polar": false, "nearest_neighbours_Å": {"La–Pd": 2.8, "La–Ag": 3.15}, "neighbours": {"La1": "4 Ag at 3.28 Å, 8 La (2 at 3.51, 4 at 3.80 and 2 at 3.88 Å) and 2 Pd at 3.59 Å", "La2": "1 Pd at 2.80 Å, 4 Ag (2 at 3.26 and 2 at 3.76 Å) and 8 La at 3.51 to 3.88 Å", "La3": "3 Ag (1 at 3.15, 1 at 3.24 and 1 at 3.49 Å), 2 Pd at 3.17 Å and 7 La at 3.44 to 3.82 Å", "Pd": "8 La (2 at 2.80, 4 at 3.17 and 2 at 3.59 Å, the nearest two 180° apart) [distorted cube]", "Ag": "9 La at 3.15 to 3.76 Å"}, "shortest_distances_of_other_pairs_Å": {"Ag–Ag": 3.84}, "lowest_mixture_of_other_formulas": [{"formula": "La7Pd3", "space_group": "P6_3mc", "share_of_atoms": 0.417, "formation_energy_eV_per_atom": -0.534, "structure_is_from": "the Materials Project"}, {"formula": "LaAg", "space_group": "Pnma", "share_of_atoms": 0.333, "formation_energy_eV_per_atom": -0.268, "structure_is_by_analogy": true}, {"formula": "La2Ag", "space_group": "Pnma", "share_of_atoms": 0.25, "formation_energy_eV_per_atom": -0.181, "structure_is_by_analogy": true}], "energy_above_that_mixture_meV_per_atom": 49}, "structure": {"cell": {"a": 7.173, "b": 12.477, "c": 5.321}, "sites": [["La", "2a", 0, 0, 0], ["La", "4g", 0.1627, 0.2962, 0], ["La", "4h", 0.1647, 0.6001, 0.5], ["Pd", "2c", 0, 0.5, 0], ["Ag", "4h", 0.0967, 0.8565, 0.5]], "relaxed_in": "r²SCAN", "before_relaxation": {"source": "a calculated one from the Alexandria database", "space_group": "Pbam", "cell": {"a": 7.195, "b": 12.583, "c": 5.277}, "sites": [["La", "2a", 0, 0, 0], ["La", "4g", 0.1512, 0.2904, 0], ["La", "4h", 0.1693, 0.5959, 0.5], ["Pd", "2c", 0, 0.5, 0], ["Ag", "4h", 0.1018, 0.8525, 0.5]]}}, "notes_on_the_results": {"notes": ["DFT reaches this structure both by itself and after a learned potential has taken the relaxation's first steps. No distortion of lower symmetry was looked for, except any that an order of spins or orbitals brings, so the crystal may be unstable against one.", "No lower state came from starting with parallel or opposed spins."]}, "run_times": {"relaxation_and_ground_state": ["The learned potential PET-MAD, first guess at the structure, which DFT may not use (16 atoms): 14 s on 4 vCPUs (AMD EPYC).", "r²SCAN single point, 3 runs (16 atoms): from 27 s (105 k-points, light settings) to 95 s (24 k-points, spin-polarised) on 4 vCPUs (Intel Xeon), summing to 3.5 min.", "r²SCAN single point, 19 runs (16 atoms): from 14 s to 67 s (both of those: 105 k-points, spin-polarised, light settings) on 16 vCPUs, summing to 10 min.", "r²SCAN relaxation, 3 runs (16 atoms): from 11 s (36 k-points, 4 steps) to 25 s (108 k-points, 8 steps) on 16 vCPUs, summing to 48 s.", "r²SCAN single point with band energies (16 atoms, 108 k-points, bands at 108 k-points): 81 s on 16 vCPUs (Intel Xeon).", "Together these used 3.5 vCPU-hours."]}}